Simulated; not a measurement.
{"formula": "C6H10Cl2N2", "space_group": "C2/c", "property": "electric field gradients and quadrupole couplings", "method": {"name": "r²SCAN+rVV10", "program": "dft", "known_error": "In our tests on 74 crystals, 83 quadrupole couplings of various elements lay typically 10% from the measured ones, and within 25% four times in five, though small ones can be far off."}, "notes": ["The gradients are for atoms at rest. Vzz is the tensor's principal value of largest size. A coupling is the size of eQVzz/h, for the isotope's tabulated quadrupole moment Q (Stone, IAEA, INDC(NDS)-0833, 2021). A site's number counts its element's sites in the structure's order.", "Our tests had no ²H, and no ¹⁴N in a molecule. Where water or a CH₃, NH₃ or NH₄ group turns, a measured coupling is an average, and can be far smaller.", "The remaining notes are on the crystal's structure and ground state.", "In a crystal of molecules, the gap in r²SCAN+rVV10 was typically 35 to 45% narrower than by G₀W₀ in our tests."], "values": {"sites": {"C1": {"Vzz_1e21_V_per_m2": 3.26, "asymmetry": 0.09}, "C2": {"Vzz_1e21_V_per_m2": -2.79, "asymmetry": 0.71}, "C3": {"Vzz_1e21_V_per_m2": 2.9, "asymmetry": 0.28}, "H1": {"Vzz_1e21_V_per_m2": 2.36, "asymmetry": 0.08, "isotope": "2H", "quadrupole_coupling_size_MHz": 0.163, "highest_NQR_line_MHz": 0.125}, "H2": {"Vzz_1e21_V_per_m2": 2.91, "asymmetry": 0.04, "isotope": "2H", "quadrupole_coupling_size_MHz": 0.201, "highest_NQR_line_MHz": 0.153}, "H3": {"Vzz_1e21_V_per_m2": 2.8, "asymmetry": 0.07, "isotope": "2H", "quadrupole_coupling_size_MHz": 0.193, "highest_NQR_line_MHz": 0.148}, "H4": {"Vzz_1e21_V_per_m2": 2.38, "asymmetry": 0.05, "isotope": "2H", "quadrupole_coupling_size_MHz": 0.165, "highest_NQR_line_MHz": 0.126}, "H5": {"Vzz_1e21_V_per_m2": 2.39, "asymmetry": 0.07, "isotope": "2H", "quadrupole_coupling_size_MHz": 0.165, "highest_NQR_line_MHz": 0.127}, "N": {"Vzz_1e21_V_per_m2": 3.01, "asymmetry": 0.18, "isotope": "14N", "quadrupole_coupling_size_MHz": 1.49, "highest_NQR_line_MHz": 1.18}, "Cl": {"Vzz_1e21_V_per_m2": -3.23, "asymmetry": 0.43, "Vzz_axis": "at 79° to the line to its nearest atom, an H", "isotope": "35Cl", "quadrupole_coupling_size_MHz": 6.39, "highest_NQR_line_MHz": 3.29}}}, "structure": {"cell": {"a": 7.238, "b": 14.364, "c": 7.801, "beta": 95.75}, "sites": [["C", "8f", 0.0887, 0.4085, 0.2235], ["C", "8f", 0.089, 0.4246, 0.7235], ["C", "8f", 0.1785, 0.4921, 0.1973], ["H", "8f", 0.1034, 0.2832, 0.6506], ["H", "8f", 0.1591, 0.344, 0.2004], ["H", "8f", 0.1829, 0.0079, 0.8442], ["H", "8f", 0.2093, 0.1539, 0.382], ["H", "8f", 0.2613, 0.3181, 0.8182], ["N", "8f", 0.1872, 0.3381, 0.7015], ["Cl", "8f", 0.0233, 0.1738, 0.9858]], "relaxed_in": "r²SCAN+rVV10", "starting_structure": "a measured one from the Crystallography Open Database"}, "ground_state": {"method": "r²SCAN+rVV10", "program": "dft", "energy_above_hull_meV_per_atom": 163, "magnetic_order": "none"}, "notes_on_the_results": {"notes": ["By Löwdin's projections, Cl's p orbital along the axis of Vzz holds 1.93 electrons, and the two across it 1.86 each on average. These counts move charge from anions to cations, so they compare only between sites with like neighbours, and to about 0.03 electron. In our tests an imbalance of under 0.2 electron followed the gradient poorly.", "The remaining notes are on the crystal's structure and ground state.", "Another structure of this formula, a measured one (COD 7101077) in space group P-1, made of separate Cl and C₆H₁₀N₂ groups whose atoms are bonded differently, lies 16 meV per atom below the crystal."]}, "run_times": {"this_property": ["r²SCAN+rVV10 single point with electric field gradients (40 atoms, 96 k-points): 15 s on 16 vCPUs (Intel Xeon).", "r²SCAN+rVV10 single point (40 atoms, 96 k-points): 23 s on 16 vCPUs (Intel Xeon).", "Together these used 10 vCPU-minutes."]}}